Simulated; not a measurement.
{"formula": "LaHfIr2Zn", "space_group": "I-4m2", "property": "optical response and colour of a metal", "method": {"name": "r²SCAN", "program": "dft", "known_error": "In our tests on 21 metals, its reflectance near 633 nm missed the measured one by 4 percentage points in the median, but by 19 to 28 in copper, TiN and AuAl₂, and in an earlier test by 38 in VN."}, "notes": ["The spectrum is that of independent particles, without local fields or spin–orbit coupling. The free electrons' damping isn't calculated, but taken as 0.1 eV. The transitions between bands are smeared by 0.1 eV, and their lifetimes, which would smooth peaks and dips, are left out.", "A reflectance is a flat surface's at normal incidence, and the colour is that of its mirror reflection in daylight. They and ε are means over polarisations. The film is free-standing and has that mean ε, and the sunlight is AM1.5G. The sphere is far smaller than the wavelength, and a value for a range is a mean over photon energy. The dip is the lowest clear local minimum from 390 to 750 nm, and its place is only rough.", "r²SCAN misplaces the f levels of La, so the transitions from or to them are unreliable.", "The lowest plasmon is taken as the first energy at which ε₁ rises through zero with an ε₂ under 2, or under 5 if that zero is sharp. The strongest peak of energy loss can lie far higher. Over 8 eV ε₁ often grazes zero, so the plasmon can be many eV wide, and another zero could have counted. Its energy hasn't been tested against measurement."], "structure": {"cell": {"a": 4.127, "c": 11.935}, "sites": [["La", "2a", 0, 0, 0], ["Hf", "2c", 0, 0.5, 0.25], ["Ir", "4e", 0, 0, 0.3895], ["Zn", "2d", 0, 0.5, 0.75]], "relaxed_in": "r²SCAN", "starting_structure": "a calculated one from the Alexandria database"}, "values": {"unscreened_plasma_energy_of_free_electrons_eV": 3.64, "polarisation_of_plasmon_and_onset": "none, as they are those of the mean ε", "lowest_plasmon_eV": 14.32, "interband_onset_eV": null, "reflectance_percent": {"450 nm": 50, "550 nm": 52, "633 nm": 52, "650 nm": 51}, "permittivity_at_633_nm": {"ε1": 7.6, "ε2": 22}, "dip_in_reflectance": {"wavelength_nm": 700, "reflectance_percent": 50}, "interband_ε2": {"0.5 eV": 64, "0.75 eV": 49, "1 eV": 38, "1.25 eV": 26, "1.5 eV": 19, "2 eV": 23, "3 eV": 15, "5 eV": 8.2}, "colour_CIELAB": {"L*": 77, "a*": 0, "b*": 2, "C*": 2}, "sunlight_absorbed_by_an_opaque_piece_percent": 44, "daylight_through_a_10_nm_film_percent": 20, "width_of_hyperbolic_range_eV": 0.0, "absorption_of_a_small_sphere_in_water_um2_per_um3": {"400 to 700 nm": 13, "700 to 1350 nm": 5.8}, "mean_interband_ε2_from_800_to_2500_nm": 38}, "ground_state": {"method": "r²SCAN", "program": "dft", "energy_above_hull_meV_per_atom": 68, "magnetic_order": "none"}, "notes_on_the_results": {"notes": ["The free electrons' plasma energy is 3.64 eV (3.6 across c and 3.7 along c). The mean ε₁ first rises through zero at 1.48 eV, but with an ε₂ of 19 that is too damped to count as a plasmon. The lowest zero that is sharp, or has little loss, is the plasmon at 14.32 eV.", "Up to 8 eV, the mean ε₂ of the transitions between bands has a local peak of 23 at 2.1 eV. It is already over 1 at 0.3 eV, the lowest energy that is looked at, so no onset is given. A clear window, in which it stays under 1 just above the plasmon, is looked for only where the plasmon lies under 5 eV.", "At 633 nm, depending on the polarisation, it reflects 50% across c and 56% along c, a contrast of 6 points.", "The absorption of a small sphere of it in water has no strong, clear peak between 0.5 and 5 eV, but rises to 61 μm² per μm³ by 5 eV. The sphere's plasmon needs ε₁ near −3.5 and a small ε₂.", "From 2.36 eV to 3.50 eV, ε₁ is negative for one polarisation and positive for another, and that is the widest of several such stretches. But to count as hyperbolic it has to be larger in size than ε₂ in both, and no such range is 0.05 eV wide. Within that stretch it comes nearest at 2.92 eV, where ε is 4.2 + 14i across c and −6.8 + 17i along c."]}, "run_times": {"this_property": ["r²SCAN single point with independent-particle optics (5 atoms, 576 k-points, 100 bands, k·p interpolation between the k-points): 62 s on 4 vCPUs (AMD EPYC)."]}}